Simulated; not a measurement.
{"formula": "MgCd3Te4", "space_group": "P-43m", "property": "point defect", "of": {"defect": "interstitial H"}, "method": {"name": "HSE06 supercell at one k-point, with the atoms held where r²SCAN+rVV10 left them after a search in PBEsol, and corrected for its size", "program": "VASP 6.6.1, with our DFT code for the band gap and the permittivities, and pydefect 0.10.1 for the correction", "known_error": "Hydrogen's levels were 0.09 eV from measured ones on average in eight semiconductors."}, "notes": ["Charges from +1 to −1 were calculated, in a supercell of 48 atoms whose images lie 11.3 Å apart. There, at one mean-value k-point, away from Γ, VASP relaxed ten defect structures with PBEsol, and then, with r²SCAN+rVV10, the best at each charge that the defect held. A relaxation stops, often at its first step in the second functional, once it is predicted to gain under 4 meV more in the first or 8 meV in the second, and that gain is counted. One that runs out of steps may have up to 50 meV left. The size correction (after Kumagai and Oba) uses a static permittivity of 9.5.", "Only its likeliest places were calculated, so a lower one may have been missed. Only the nearest neighbours are listed, so longer bonds may be left out.", "The remaining notes are on the crystal's structure and ground state.", "The gap in r²SCAN+rVV10 is typically 20 to 30% too narrow, by our tests.", "With spin–orbit coupling a gap in r²SCAN+rVV10 is usually too narrow, so it needn't be nearer the real one than the gap without."], "structure": {"cell": {"a": 6.496}, "sites": [["Mg", "1a", 0, 0, 0], ["Cd", "3c", 0, 0.5, 0.5], ["Te", "4e", 0.2472, 0.2472, 0.2472]], "relaxed_in": "r²SCAN+rVV10", "starting_structure": "an ordered model of a disordered alloy, made by putting other elements into a structure from the Materials Project or the Crystallography Open Database and relaxing it with the learned potential PET-OMat"}, "values": {"host_band_gap_eV": 2.0, "stable_charges": [1, -1], "transition_levels": [{"charges": "+1/-1", "above_valence_band_eV": 1.31, "below_conduction_band_eV": 0.69}]}, "ground_state": {"method": "r²SCAN+rVV10", "program": "our DFT code", "energy_above_hull_meV_per_atom": 2, "magnetic_order": "none"}, "repeats": [{"of": "the study of a defect in HSE06", "report": ["Our DFT code repeated one HSE06 run for each charge that counts, on the structure that was picked from VASP's runs, with its own PAW files. Counting from the valence-band top, it has (+1/−1) at 1.29 eV (1.31 eV). VASP's values are in brackets. The gap, the step from the supercell's k-point to the true valence-band top and the permittivity weren't repeated. Our DFT code's orbitals weren't examined, so VASP's runs decide which states count."], "run_times": {"this_calculation": ["Our DFT code, HSE06 single point, 4 runs (1 k-point): from 82 s (49 atoms, charged cell) to 2.7 min (49 atoms, spin-polarised) on 16 vCPUs, summing to 7.2 min.", "pydefect, finite-size charge corrections, 2 runs: 2 to 3 s each on 4 vCPUs (AMD EPYC).", "Our DFT code, r²SCAN+rVV10 single point with band energies (8 atoms, 5×5×5 k-mesh, bands at 26 k-points): 10 s on 4 vCPUs (AMD EPYC).", "Together these used 1.9 vCPU-hours."]}}], "notes_on_the_results": {"notes": ["VASP then ran HSE06 on four of the defect's structures and on the perfect cell, with the atoms held. Those are the states that were stable in r²SCAN or might become so, and the hybrid hasn't tested any other charge. The valence-band top is the perfect cell's highest level, moved by r²SCAN's step from its k-point to the true top, and the gap of 2.0 eV is HSE06's by our DFT code. These values leave out spin–orbit coupling, which narrows the ground state's gap by 0.26 eV.", "As the Fermi level rises through the gap, the defect's charge goes from +1 to −1. (+1/−1) lies 1.31 eV above the valence-band top and 0.69 eV below the conduction-band bottom. It takes more than one electron at once (negative U), and there the charge 0 lies 0.55 eV higher.", "Counting from the valence-band top, the study from r²SCAN+rVV10's energies, in the same gap, has (+1/−1) at 1.15 eV.", "At a charge of +1, it has 1 Te at 1.68 Å. At a charge of −1, it has 1 Mg at 1.88 Å and 1 Cd at 1.96 Å, and one Cd atom has moved 0.8 Å towards it."]}, "run_times": {"this_property": ["Our DFT code, r²SCAN single point, 2 runs (8 atoms): 6 s (32 k-points) and 10 s (128 k-points) on 4 vCPUs (AMD EPYC).", "Our DFT code, r²SCAN single point with band energies, 3 runs (8 atoms): from 8 s (32 k-points, bands at 8 k-points) to 9 s (32 k-points, bands at 19 k-points) on 4 vCPUs (AMD EPYC), summing to 25 s.", "Our DFT code, HSE06 single point with band energies (8 atoms, 32 k-points, bands at 1 k-point): 18 s on 16 vCPUs (AMD EPYC).", "Our DFT code, r²SCAN DFPT Γ-point phonons, permittivity and Born charges with their ground state (8 atoms, 54 k-points, 54-point k-mesh for the density and further k-points of its own for the field's response): 40 s on 16 vCPUs (AMD EPYC).", "pydefect, finite-size charge corrections, 17 runs: 2 to 3 s each on 4 vCPUs, summing to 35 s.", "Its runs, timed or not, include those on the perfect crystal, and the semilocal search for the defect's structures."]}}